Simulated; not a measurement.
{"formula": "Cs2K2HgBi2", "space_group": "R-3m", "property": "orbital make-up of the electronic states", "method": {"name": "r²SCAN+rVV10, with Löwdin's projections of the states", "program": "our DFT code", "known_error": "In our tests on 61 crystals, our DFT code and VASP agreed within 0.05 eV on a centre and 1 point on a share nine times in ten, but another choice of orbitals often changes a share by 10 to 60% of itself, and typically moves a centre by 0.1 eV, or by 0.3 for an early metal's d and 0.7 for a metal's p."}, "notes": ["Our DFT code projects the states on free atoms' orbitals, made orthogonal by Löwdin's method, and our own script averages over energy, so counts and shares are approximate.", "A shell's centre is the mean energy of the middle 80% of its filled states, over all its element's atoms, and its marks are the means around their 10% and 90% points. Its count includes its share of the bonds, so a formally empty shell has one too.", "Energies are from the valence-band top, and states are counted down to −17 eV. A shell may have gaps between its marks, so its centre is a mean and needn't be a level. Weight in a distant band can pull a mark far out, and the centre too.", "The shares of the highest filled and the lowest empty state are means over any states that are degenerate with them. Those within 0.3 eV can differ, since a flatter band nearby can outweigh that state.", "The empty d shell of Cs isn't projected on, so the other atoms' shares take in part of that weight.", "These states are calculated without spin–orbit coupling, which would split Bi 6p, Cs 5p and Hg 5d, and could mix or swap the make-up of the band edges.", "The remaining notes are on the crystal's structure and ground state.", "The ground state's two gaps alone don't show whether spin–orbit coupling has inverted the bands.", "Without spin–orbit coupling, the gap in r²SCAN+rVV10 of a compound of Pb, Bi or Po can be far wider than the real one, as it is in PbTe and Bi₂Te₃.", "With spin–orbit coupling a gap in r²SCAN+rVV10 is usually too narrow, unless the bands are inverted, so it needn't be nearer the real one than the gap without."], "caution": "Some of these results are doubtful; see the notes after them.", "structure": {"cell": {"a": 6.349, "c": 29.935}, "sites": [["Cs", "6c", 0, 0, 0.3761], ["K", "6c", 0, 0, 0.2087], ["Hg", "3a", 0, 0, 0], ["Bi", "6c", 0, 0, 0.0919]], "relaxed_in": "r²SCAN+rVV10", "starting_structure": "a calculated one from the Open Quantum Materials Database"}, "values": {"filled_shells": {"Cs 5p": {"electrons_per_atom": 6.0, "centre_eV": -9.61, "lower_mark_eV": -9.9, "upper_mark_eV": -9.3}, "K 3p": {"electrons_per_atom": 6.0, "centre_eV": -14.81, "lower_mark_eV": -14.9, "upper_mark_eV": -14.8}, "Hg 5d": {"electrons_per_atom": 9.9, "centre_eV": -7.14, "lower_mark_eV": -7.4, "upper_mark_eV": -7.0}, "Bi 6s": {"electrons_per_atom": 1.8, "centre_eV": -9.76, "lower_mark_eV": -10.4, "upper_mark_eV": -7.4}, "Bi 6p": {"electrons_per_atom": 4.5, "centre_eV": -0.67, "lower_mark_eV": -2.5, "upper_mark_eV": -0.1}}, "shares_within_0.3_eV_of_the_valence_band_top_percent": {"Bi 6p": 90, "Hg 5d": 1, "the rest": 9}, "shares_within_0.3_eV_of_the_conduction_band_bottom_percent": {"Bi 6p": 19, "Bi 6s": 15, "Hg 5d": 2, "the rest": 64}, "shares_of_the_highest_filled_state_percent": {"Bi 6p": 94, "Hg 5d": 1, "the rest": 5}, "shares_of_the_lowest_empty_state_percent": {"Bi 6s": 17, "Bi 6p": 14, "Hg 5d": 2, "the rest": 67}}, "ground_state": {"method": "r²SCAN+rVV10", "program": "our DFT code", "energy_above_hull_meV_per_atom": 12, "magnetic_order": "none"}, "notes_on_the_results": {"notes": ["The highest energy at which Cs 5p holds most of the states is −9.09 eV, and the next band begins 1.85 eV above that. The highest energy at which K 3p holds most of the states is −14.74 eV, and the next band begins 4.25 eV above that.", "The rest of the states lies in shells that aren't named, such as most elements' outer s, or in no orbital, as between the atoms. At the conduction-band bottom it is so large that the named shells are a poor description. Most metals' empty p shells aren't projected on, so their neighbours' counts and shares take in part of that weight."]}, "run_times": {"this_property": ["Our DFT code, r²SCAN+rVV10 single point with density of states (7 atoms, 6×6×6 k-mesh, 10×10×10 k-mesh for the density of states): 39 s on 16 vCPUs (Intel Xeon)."]}}